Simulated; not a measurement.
{"case": "B in place of Si at the interface of TiN(111) on 4H-SiC(0001)", "method": "The results below are calculated by density functional theory, and not measured. Each follows the name of its functional. The learned potential PET-MAD relaxed 63 starting structures. From its lowest and displacements of the best, r²SCAN in our DFT code (PAW, 500 eV, Gaussian smearing of 0.1 eV) relaxed 13 to 0.02 eV/Å on a shifted 4×4 k-mesh, and gave the listed sites' values on 8×8. The slab has a dipole correction. Its two ends are held, at the distance that PET-MAD's relaxation or else the clean cell gave, unless r²SCAN's stress across it was over 0.3 GPa and so reset that. HSE06, also in our DFT code, ran on the whole cell at r²SCAN's structures. Its value is its difference from r²SCAN on 5×5, added to r²SCAN's. Taking that on 4×4 instead moves the energies and shifts that are given by up to 0.02 eV. For 3 of HSE06's sites our DFT code warned that a state with a gap or unpaired electrons might lie lower, which wasn't pursued. Band edges are the bulk crystal's in the same functional, placed in the cell by the potential at its atoms. For the lower density, only each region's lowest site, and any undistorted rival of a distorted one, were relaxed again by r²SCAN in a wider cell, with spin where they had it and values on 3×3. The meshes leave a change of under about 0.03 eV between the densities unresolved. A site has spin only where a moment is given. Nothing has spin–orbit coupling.", "check_against_measurements": "Too few measurements were found to check this method on compounds: r²SCAN missed 5 measured shifts of the barrier, all but one by hydrogen at an unknown density, by 0.06 eV (root mean square), against 0.14 eV for guessing no change. At contacts on Si and Ge the same method failed its checks of both segregation energies and shifts. No measurement tested a segregation or partition energy at a contact on a compound, which site is lowest, the barriers themselves, or any value in HSE06 or at the lower density.", "numerical_checks": "In 24 cases at contacts, r²SCAN single points in VASP came within 0.08 eV of our DFT code's for one segregation energy each and any shift, and a finer k-mesh moved those by up to 0.04 eV. A longer search found no lower site for that energy but for a form of Se in Si that only a dense sheet can take. A slab thinner by a fifth moved four dopants' energies at one contact by up to 0.07 eV from the semiconductor's interior and 0.13 eV from the metal's.", "limits": "This is one ordered interface at 0 K, with one dopant atom in each cell. It has no steps, dislocations, vacancies, clusters or second phases, which can dominate a real sample, and nothing tests whether so much of the dopant would dissolve.", "interface": "Calculated figures here are r²SCAN's, unless another method is named. TiN (rock salt, space group Fm-3m, with a = 4.23 Å before straining) is laid with its (111) face on 4H-SiC(0001), and its [−1 0 1] direction along the semiconductor's [1 1 −2 0]. The semiconductor has r²SCAN's own lattice, and the contact is strained to fit it, by +2.8% both along that direction and across it. That leaves it under a mean tension of 10.3 GPa, which a relaxed film lacks. That stress lowers a dopant's energy inside the contact by about 0.32 eV for each 5 Å³ that it adds, and does the opposite for one that shrinks the crystal. This orientation was picked because it fits a small cell, and needn't be the one in which a real film grows. The 4H-SiC ends in a plane of 4 Si. The next plane has 4 N, and the one over it 4 Ti. The bonds from the semiconductor to the contact, up to 1.2 times the sum of the covalent radii, are 4 Si–N of 1.74 Å. The slab has 23 Å of the semiconductor under 17 Å of the contact. The contact's far face is held on the strained crystal's sites, and is bare. Hydrogen closes every bond of the semiconductor's far face. A thick or doped crystal would screen the semiconductor's polarisation, but this slab doesn't, so an electron's energy falls by 0.025 eV for each Å of depth. The learned potential PET-MAD searched over where the contact begins and how the two lie, and r²SCAN relaxed 4 of its lowest structures. The lowest of those was taken, with chemical potentials in the middle of their range. Short anneals with that potential then found no lower arrangement of the same atoms. The search may have missed a lower structure, and kept only abrupt ones, so any mixing or further reaction of the two crystals is left out. The structure wasn't compared with a measured one.", "definitions": "The segregation energy is that of the cell with B on the lowest site found at the interface, less that with it on the lowest found in one side's interior, both in place of Si. It is negative where the dopant prefers the interface, which reaches from about 3.6 Å under the boundary to 3.8 Å over it. The boundary is the height at which 4H-SiC, below, meets TiN. The energies in sites count from that lowest site at the interface. Every cell is neutral and has one dopant, so in an interior too the dopants form a sheet. Its carriers can pass to the other side, 1 to 2 nm away, so that reference isn't a bulk crystal's at a set Fermi level. The shift is the doped cell's barrier for electrons less the clean cell's, from the electrostatic potential at the deep atoms of each side, so that it includes any band bending in the first 1 to 2 nm. The barrier for holes changes by as much the other way. A barrier lies between the Fermi level and a band edge of bulk 4H-SiC, and is negative where the Fermi level is in that band. It wasn't tried in place of C, N or Ti or as an interstitial, where it may lie lower.", "warnings": ["Inside 4H-SiC the dopant trades some charge with TiN, which lowers that reference by an amount that depends on its depth and density.", "Some of these results are doubtful; see the notes after them."], "dopant_density_in_1e14_per_cm2": 3.05, "segregation_energy_eV": {"from the interior of 4H-SiC": {"r2SCAN": -0.42, "HSE06": -0.73}}, "electron_barrier_shift_eV": {"r2SCAN": 0.91, "HSE06": 1.06}, "lowest_site_at_the_interface": {"relaxed_in": "r2SCAN", "place": "the first atomic layer of 4H-SiC", "sort": "in place of Si", "height_over_the_boundary_A": -0.9, "neighbours": "1 N at 1.71 Å and 3 C at 1.76 Å", "replaces_atom": 60}, "barriers_eV": {"r2SCAN": {"clean": {"for electrons": 1.69, "for holes": 0.91}, "doped": {"for electrons": 2.6, "for holes": 0.0}}, "HSE06": {"clean": {"for electrons": 1.76, "for holes": 1.37}, "doped": {"for electrons": 2.82, "for holes": 0.31}}}, "at_a_lower_density_in_r2SCAN": {"dopant_density_in_1e14_per_cm2": 0.76, "segregation_energy_eV": {"from the interior of 4H-SiC": -0.31}, "electron_barrier_shift_eV": 0.27, "neighbours_at_the_interface": "1 N at 1.67 Å and 3 C at 1.75 Å"}, "sites": [{"relaxed_in": "r2SCAN", "place": "the interior of 4H-SiC", "sort": "in place of Si", "height_over_the_boundary_A": -13.4, "neighbours": "4 C at 1.71 to 1.84 Å", "replaces_atom": 38, "counts_as_the_interface": false, "energy_eV": {"r2SCAN": 0.47}, "raises_the_upper_ends_levels_against_the_lowers_by_eV": {"r2SCAN": -1.38}}, {"relaxed_in": "r2SCAN", "place": "the interior of 4H-SiC", "sort": "in place of Si", "height_over_the_boundary_A": -10.9, "neighbours": "4 C at 1.72 to 1.83 Å", "replaces_atom": 40, "counts_as_the_interface": false, "energy_eV": {"r2SCAN": 0.42, "HSE06": 0.73}, "raises_the_upper_ends_levels_against_the_lowers_by_eV": {"r2SCAN": -1.31}}, {"relaxed_in": "r2SCAN", "place": "the fifth atomic layer of 4H-SiC", "sort": "in place of Si", "height_over_the_boundary_A": -5.9, "neighbours": "4 C at 1.74 to 1.81 Å", "replaces_atom": 56, "counts_as_the_interface": false, "energy_eV": {"r2SCAN": 0.34}, "raises_the_upper_ends_levels_against_the_lowers_by_eV": {"r2SCAN": -1.18}}, {"relaxed_in": "r2SCAN", "place": "the third atomic layer of 4H-SiC", "sort": "in place of Si", "height_over_the_boundary_A": -3.4, "neighbours": "4 C at 1.76 to 1.79 Å", "replaces_atom": 58, "counts_as_the_interface": true, "energy_eV": {"r2SCAN": 0.28, "HSE06": 0.45}, "electron_barrier_shift_eV": {"r2SCAN": 1.09, "HSE06": 1.53}}, {"relaxed_in": "r2SCAN", "place": "the first atomic layer of 4H-SiC", "sort": "in place of Si", "height_over_the_boundary_A": -0.9, "neighbours": "1 N at 1.71 Å and 3 C at 1.76 Å", "replaces_atom": 60, "counts_as_the_interface": true, "energy_eV": {"r2SCAN": 0.0, "HSE06": 0.0}, "electron_barrier_shift_eV": {"r2SCAN": 0.91, "HSE06": 1.06}}], "change_in_an_electrons_potential_energy": {"about": "In r²SCAN, with the dopant on that lowest site: the median over the other atoms in slices of 4 Å, against the deep atoms of 4H-SiC.", "height_over_the_boundary_A": [-24, -22, -18, -15, -10, -5, -2, 2, 6, 10, 14, 17], "eV": [0.0, 0.0, 0.0, 0.0, 0.0, 0.01, -0.18, -0.82, -0.92, -0.92, -0.91, -0.91]}, "structures": {"about": "Cartesian positions in Å, both relaxed in r²SCAN. The doped one has the lowest site at the interface, and began from PET-MAD's relaxed structure. Atoms count from 1.", "cell": [[6.1552, 0.0, 0.0], [-3.0776, 5.3306, 0.0], [0.0, 0.0, 55.9208]], "boundary_z": 31.73, "held_atoms": [1, 2, 9, 10, 17, 18, 25, 26, 33, 34, 35, 36, 122, 123, 129, 130, 136, 137, 143, 144], "clean": ["C 6.137 0.005 7.600", "Si 1.521 4.447 8.190", "C 1.520 4.447 10.075", "Si -0.019 3.559 10.710", "C -0.019 3.559 12.601", "Si 1.519 4.447 13.229", "C 1.519 4.448 15.113", "Si 6.135 0.005 15.748", "C 4.598 2.671 7.600", "Si 3.059 1.782 8.190", "C 3.059 1.782 10.075", "Si 1.520 0.894 10.710", "C 1.520 0.894 12.601", "Si 3.058 1.782 13.229", "C 3.058 1.782 15.113", "Si 4.596 2.671 15.748", "C 3.059 0.005 7.600", "Si -1.557 4.447 8.190", "C -1.557 4.447 10.075", "Si 3.059 3.559 10.710", "C 3.058 3.559 12.601", "Si -1.558 4.447 13.229", "C -1.559 4.448 15.113", "Si 3.058 0.005 15.748", "C 1.521 2.671 7.600", "Si -0.018 1.782 8.190", "C -0.019 1.782 10.075", "Si 4.598 0.894 10.710", "C 4.597 0.894 12.601", "Si -0.019 1.782 13.229", "C -0.020 1.782 15.113", "Si 1.519 2.671 15.748", "H 6.137 0.005 6.500", "H 4.598 2.671 6.500", "H 3.059 0.005 6.500", "H 1.521 2.671 6.500", "C 6.135 0.006 17.639", "Si 1.518 4.448 18.267", "C 1.518 4.448 20.151", "Si -0.021 3.559 20.786", "C 4.596 2.671 17.639", "Si 3.057 1.782 18.267", "C 3.057 1.782 20.151", "Si 1.518 0.894 20.786", "C 3.057 0.006 17.639", "Si -1.559 4.448 18.267", "C -1.560 4.448 20.151", "Si 3.056 3.559 20.786", "C 1.518 2.671 17.639", "Si -0.021 1.782 18.267", "C -0.021 1.782 20.151", "Si 4.595 0.894 20.786", "C -0.022 3.559 22.677", "Si 1.517 4.448 23.305", "C 1.517 4.448 25.190", "Si 6.133 0.006 25.824", "C 6.132 0.006 27.715", "Si 1.516 4.448 28.343", "C 1.515 4.448 30.231", "Si -0.024 3.560 30.852", "C 4.595 0.894 22.677", "Si -0.022 1.782 23.305", "C -0.022 1.782 25.190", "Si 1.516 2.671 25.824", "C 1.516 2.671 27.715", "Si -0.023 1.782 28.343", "C -0.024 1.783 30.231", "Si 4.592 0.894 30.852", "N 1.515 0.894 32.596", "Ti 4.602 2.665 33.659", "N -0.021 1.781 34.875", "Ti 3.051 3.561 36.077", "N 4.598 2.668 37.286", "N 3.054 3.559 32.596", "Ti 3.063 0.000 33.658", "N 1.518 4.446 34.875", "Ti 1.512 0.896 36.078", "N 3.059 0.002 37.286", "C 3.056 3.559 22.677", "Si -1.561 4.448 23.305", "C -1.561 4.448 25.190", "Si 3.055 0.006 25.824", "C 3.055 0.006 27.715", "Si -1.562 4.448 28.343", "C -1.563 4.448 30.231", "Si 3.054 3.560 30.852", "C 1.517 0.894 22.677", "Si 3.056 1.782 23.305", "C 3.055 1.782 25.190", "Si 4.594 2.671 25.824", "C 4.593 2.671 27.715", "Si 3.055 1.782 28.343", "C 3.054 1.783 30.231", "Si 1.515 0.894 30.852", "N 4.593 0.894 32.596", "Ti 1.524 2.666 33.659", "N 3.057 1.781 34.875", "Ti -0.027 3.561 36.078", "N 1.520 2.668 37.286", "N -0.023 3.559 32.596", "Ti 6.141 0.000 33.659", "N -1.560 4.446 34.875", "Ti 4.589 0.895 36.077", "N 6.136 0.002 37.286", "Ti 3.063 1.777 38.473", "N 4.599 0.890 39.678", "Ti 1.517 2.669 40.882", "Ti 1.524 4.442 38.473", "N 3.060 3.555 39.678", "Ti 3.056 0.003 40.882", "Ti -0.015 1.777 38.473", "N 1.521 0.890 39.678", "Ti 4.595 2.669 40.882", "Ti -1.554 4.442 38.473", "N -0.017 3.555 39.678", "Ti 6.134 0.003 40.882", "N 3.059 1.778 42.073", "Ti -0.010 3.550 43.275", "N 1.521 2.666 44.483", "Ti -1.568 4.449 45.692", "N -0.014 3.552 46.840", "Ti 3.063 5.329 48.221", "N -1.553 4.441 49.421", "N 1.521 4.444 42.073", "Ti 1.529 0.885 43.275", "N 3.060 0.001 44.483", "Ti -0.029 1.784 45.692", "N 1.525 0.887 46.840", "Ti 4.602 2.664 48.221", "N -0.014 1.775 49.421", "N -0.018 1.778 42.073", "Ti 3.068 3.550 43.275", "N 4.599 2.666 44.483", "Ti 1.510 4.449 45.692", "N 3.064 3.552 46.840", "Ti -0.015 5.329 48.221", "N 1.524 4.441 49.421", "N -1.557 4.444 42.073", "Ti 4.607 0.885 43.275", "N 6.138 0.001 44.483", "Ti 3.049 1.784 45.692", "N 4.603 0.887 46.840", "Ti 1.524 2.664 48.221", "N 3.063 1.775 49.421"], "doped": ["C 6.137 0.005 7.660", "Si 1.521 4.447 8.250", "C 1.520 4.447 10.135", "Si -0.019 3.559 10.771", "C -0.019 3.559 12.662", "Si 1.520 4.447 13.290", "C 1.519 4.447 15.176", "Si 6.136 0.005 15.811", "C 4.598 2.671 7.660", "Si 3.059 1.782 8.250", "C 3.059 1.782 10.135", "Si 1.520 0.894 10.771", "C 1.520 0.894 12.662", "Si 3.059 1.782 13.290", "C 3.058 1.782 15.176", "Si 4.597 2.670 15.811", "C 3.059 0.005 7.660", "Si -1.557 4.447 8.250", "C -1.557 4.447 10.135", "Si 3.059 3.559 10.771", "C 3.059 3.559 12.662", "Si -1.558 4.447 13.290", "C -1.558 4.447 15.176", "Si 3.058 0.005 15.811", "C 1.521 2.671 7.660", "Si -0.018 1.782 8.250", "C -0.019 1.782 10.135", "Si 4.598 0.894 10.771", "C 4.597 0.894 12.662", "Si -0.019 1.782 13.290", "C -0.019 1.782 15.176", "Si 1.519 2.670 15.811", "H 6.137 0.005 6.560", "H 4.598 2.671 6.560", "H 3.059 0.005 6.560", "H 1.521 2.671 6.560", "C 6.135 0.005 17.703", "Si 1.519 4.447 18.331", "C 1.518 4.446 20.216", "Si -0.020 3.558 20.852", "C 4.597 2.670 17.702", "Si 3.058 1.781 18.330", "C 3.057 1.781 20.216", "Si 1.518 0.893 20.850", "C 3.058 0.005 17.702", "Si -1.559 4.447 18.331", "C -1.559 4.446 20.216", "Si 3.057 3.558 20.850", "C 1.519 2.670 17.702", "Si -0.020 1.782 18.331", "C -0.020 1.781 20.216", "Si 4.596 0.893 20.850", "C -0.021 3.558 22.745", "Si 1.519 4.448 23.371", "C 1.519 4.449 25.257", "Si 6.133 0.005 25.906", "C 6.133 0.006 27.812", "Si 1.502 4.440 28.423", "C 1.435 4.402 30.318", "B -0.023 3.560 30.832", "C 4.596 0.893 22.742", "Si -0.021 1.780 23.371", "C -0.022 1.779 25.257", "Si 1.516 2.671 25.886", "C 1.516 2.672 27.774", "Si -0.022 1.799 28.423", "C -0.023 1.877 30.318", "Si 4.599 0.892 30.845", "N 1.520 0.897 32.628", "Ti 4.627 2.683 33.579", "N -0.022 1.790 34.868", "Ti 3.051 3.555 36.087", "N 4.597 2.669 37.278", "N 3.055 3.556 32.628", "Ti 3.064 -0.022 33.583", "N 1.511 4.444 34.868", "Ti 1.516 0.897 36.088", "N 3.058 0.003 37.278", "C 3.057 3.558 22.742", "Si -1.561 4.448 23.371", "C -1.563 4.449 25.257", "Si 3.056 0.004 25.886", "C 3.055 0.005 27.774", "Si -1.547 4.440 28.424", "C -1.481 4.402 30.318", "Si 3.054 3.566 30.845", "C 1.518 0.893 22.742", "Si 3.057 1.781 23.369", "C 3.056 1.782 25.253", "Si 4.596 2.671 25.886", "C 4.596 2.672 27.774", "Si 3.056 1.783 28.383", "C 3.055 1.783 30.274", "Si 1.511 0.892 30.845", "N 4.591 0.896 32.627", "Ti 1.503 2.681 33.579", "N 3.055 1.781 34.884", "Ti -0.027 3.562 36.062", "N 1.519 2.669 37.279", "N -0.022 3.559 32.538", "Ti 6.141 0.003 33.674", "N -1.555 4.443 34.867", "Ti 4.585 0.898 36.091", "N 6.135 0.003 37.274", "Ti 3.060 1.778 38.464", "N 4.598 0.891 39.676", "Ti 1.519 2.668 40.880", "Ti 1.524 4.445 38.461", "N 3.058 3.556 39.675", "Ti 3.056 0.004 40.881", "Ti -0.017 1.776 38.461", "N 1.519 0.891 39.676", "Ti 4.595 2.669 40.881", "Ti -1.560 4.446 38.462", "N -0.019 3.556 39.675", "Ti 6.134 0.004 40.883", "N 3.059 1.779 42.070", "Ti -0.013 3.552 43.273", "N 1.521 2.667 44.482", "Ti -1.561 4.446 45.694", "N -0.015 3.553 46.839", "Ti 3.063 5.329 48.221", "N -1.553 4.441 49.421", "N 1.520 4.444 42.069", "Ti 1.525 0.887 43.272", "N 3.059 0.001 44.482", "Ti -0.023 1.780 45.691", "N 1.524 0.887 46.839", "Ti 4.602 2.664 48.221", "N -0.014 1.775 49.421", "N -0.019 1.779 42.069", "Ti 3.064 3.553 43.272", "N 4.598 2.667 44.482", "Ti 1.517 4.446 45.691", "N 3.063 3.554 46.839", "Ti -0.015 5.329 48.221", "N 1.524 4.441 49.421", "N -1.557 4.444 42.068", "Ti 4.602 0.888 43.271", "N 6.137 0.001 44.482", "Ti 3.055 1.780 45.688", "N 4.602 0.887 46.839", "Ti 1.524 2.664 48.221", "N 3.063 1.775 49.421"]}, "notes_on_the_results": {"warnings": ["In r²SCAN the Fermi level of the doped cell lies at or past a band edge of 4H-SiC. Carriers then limit the shift, which depends on the method's gap and the slab's thickness.", "The clean cell has a built-in field, so its band edges are followed to the boundary, and in r²SCAN its barriers change by 0.02 eV for each Å by which that is placed differently."]}, "run_times": ["r²SCAN relaxation in our DFT code, 14 runs (144 atoms): 162 to 542 s each on 16 vCPUs (AMD EPYC, Intel Xeon).", "search of the dopant's sites with the learned potential PET-MAD (144 atoms): 219 s on 16 vCPUs (AMD EPYC).", "r²SCAN single point in our DFT code, 18 runs (144 atoms): 104 to 449 s each on 16 vCPUs (AMD EPYC, Intel Xeon).", "HSE06 single point in our DFT code, 8 runs (144 atoms): 296 to 502 s each on 32 vCPUs (AMD EPYC).", "r²SCAN relaxation in our DFT code, 3 runs (576 atoms): 274 to 867 s each on 32 vCPUs (AMD EPYC).", "r²SCAN single point in our DFT code, 3 runs (576 atoms): 286 to 1,013 s each on 32 vCPUs (AMD EPYC).", "r²SCAN band edges of a bulk crystal in our DFT code, 2 runs (8 atoms): 7 s each on 16 vCPUs (AMD EPYC).", "HSE06 band edges of a bulk crystal in our DFT code (8 atoms): 13 s on 16 vCPUs (AMD EPYC)."]}